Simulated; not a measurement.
{"step": "TaNF3* → TaF3* + N*", "face": "ε-TaN(10-11)", "about": "Part of a network of reactions for the thermal atomic layer deposition of TaN on itself. The slab was cut from the crystal at rev-vdW-DF2's lattice (a = 5.210, c = 2.913 Å), and is 9.2 Å thick, with its lowest 58% of atoms held and N outermost. In rev-vdW-DF2 it had the lowest surface energy of 12 endings with the film's own formula, of 4 low-index faces that aren't polar, each in its smallest cell. In rev-vdW-DF2's tests of this slab with Cl, CO and an adatom, a finer k-mesh than the energies' moved an energy of adsorption by up to 0.02 eV (0.7%), a wider cell (where the site was the same) by 0.006 eV (0.3%), and more held layers by 0.03 eV (1.1%), where the percentages are of those energies' mean size. Vibrations are taken on a rigid slab, so by the reduced mass the stretch of a bond to one of its N, other than H's, can be a quarter or more too low. The film is taken to be this form of the crystal, though it may grow in another, or be amorphous.", "method": "Plane-wave PAW DFT in our DFT code. rev-vdW-DF2 made the structures and vibrations, from starts that learned potentials proposed, and r²SCAN+rVV10, optB88-vdW and RPBE are single points on those structures. optB88-vdW is close kin to rev-vdW-DF2, so their agreement shows little, and RPBE has no dispersion, so it binds large fragments too weakly. A star marks what is adsorbed. Each fragment is alone in its cell on a clean face, where a film that grows is crowded and rough. Energies are electronic, with no zero-point energy unless they say so. The slab is Ta48N48, with its lowest 56 atoms held, in a cell of 1.12 nm² by 25 Å, with a dipole correction. Its k-mesh is 2×2 shifted for structures and 3×3 shifted for energies, which are extrapolated from a Gaussian smearing of 0.2 eV. Each energy had a search for lower electronic states. rev-vdW-DF2's also tested for a magnet, and the other methods have spin only where it found one. Wavenumbers are with the slab held still, so by the reduced mass the stretch of a bond to one of its atoms is too low, by up to about half where that atom is much the lighter. Reactants and products are each at their lowest found, and apart, from runs that aren't among those timed here. Atoms count as bonded within 1.22 times the sum of their covalent radii plus 0.1 Å, and hollows of different stacking aren't told apart.", "search": "The learned potential PET-MAD began 18 scans and 40 guesses with the bonds half made, and refined the lowest, which it also tried at 24 other places. Another learned potential climbed from 32 copies of the lowest tops. DFT tried 1 of the lowest paths, and a lower one may exist. Moves between sites and conformers are taken to be faster than the step. One calculator jumped between all these structures, which is the likely cause of any warning on its trajectory's energy.", "known_errors": ["Against 15 barriers of small molecules on Ru, Rh, Ir and NiAl, derived from measurements (three are those of functionals that match molecular beams, one of them RPBE), the mean absolute error was 0.41 eV (46% of the mean size) in rev-vdW-DF2, 0.50 (55%) in r²SCAN+rVV10, 0.35 (39%) in optB88-vdW and 0.16 (18%) in RPBE. On average rev-vdW-DF2 put the 7 from the gas 0.56 eV (77%) too low, the 5 splittings on the surface 0.29 eV (31%) too low and the 3 recombinations 0.28 eV (22%) too high. In rev-vdW-DF2, 29 differences between them of over 0.2 eV (0.87 on average) were 58% off, and 86% had the right sign. So rev-vdW-DF2 missed our pass mark (0.2 eV and 25%, with differences under 50% off and 85% right in sign). RPBE met it. Trends between faces are barely tested. No measured case had a halogen, a precursor or a large ligand, or was on Mo or a silicide.", "In all 26 whole reactions that were checked against tabulated enthalpies (of metal halides, carbonyls and RuO₄), all four methods put the way from the gaseous precursor to the film too far uphill, by a mean 1.6 to 1.9 eV a molecule (47% to 57% of the mean size). Their spread doesn't show this error, and how it's shared among the steps is unknown.", "A random 162 steps were searched again on PET-MAD alone, about three times as hard and from another seed. In rev-vdW-DF2 its top was over 0.1 eV lower (about 14% of a typical barrier) in 24, and that much higher in 11. Only 10 of the lower ones were converged saddles that lead to the products, and those were at most 0.5 eV lower.", "As a test of the program alone, VASP made r²SCAN+rVV10 single points on the same structures for 1099 steps of smaller fragments without spin. Its barriers differed from our DFT code's by a mean 0.004 eV (0.6% of their mean size), and by at most 0.03."], "outcome": "The top is a saddle that was converged on DFT's forces, with a negative curvature along its mode. DFT relaxations from its two sides gave the structures before and after it. Those could stop at 0.05 eV/Å, so either may be a shelf and no true minimum.", "top_above_the_reactants_eV": {"r²SCAN+rVV10": 4.24, "optB88-vdW": 3.98, "RPBE": 3.84}, "reaction_energy_eV": {"rev-vdW-DF2": 0.92, "r²SCAN+rVV10": 0.95, "optB88-vdW": 0.89, "RPBE": 0.8, "range": "0.15 eV, 17% of their mean size (0.06 eV without RPBE)", "signs": "agree"}, "rates": {"about": "By transition-state theory, at kT/h over the highest in free energy of the top and the two sides, with no tunnelling, diffusion or count of equivalent paths. Where two fragments meet, a constant is per site, and is to be multiplied by both coverages. The adsorbate's atoms vibrate harmonically on a rigid slab, with imaginary modes and those under 50 cm⁻¹ raised to that, which understates the entropy of what is loosely bound.", "°C": [200, 300, 400], "forward": {"rev-vdW-DF2_zero_point_change_to_the_top_eV": -0.03, "rev-vdW-DF2_prefactor_over_the_top_at_300_°C_per_s": "6.3e+12", "log10_rate_constant_per_s": {"rev-vdW-DF2": [-29.0, -21.7, -16.5], "r²SCAN+rVV10": [-32.1, -24.2, -18.7], "optB88-vdW": [-29.3, -21.9, -16.7], "RPBE": [-27.8, -20.7, -15.7], "range": [4.3, 3.5, 3.0], "range_without_RPBE": [3.1, 2.5, 2.2]}}, "backward": {"rev-vdW-DF2_zero_point_change_to_the_top_eV": -0.01, "rev-vdW-DF2_prefactor_over_the_top_at_300_°C_per_s": "5.6e+12", "log10_rate_constant_per_s": {"rev-vdW-DF2": [-19.4, -13.8, -9.8], "r²SCAN+rVV10": [-22.2, -16.1, -11.8], "optB88-vdW": [-19.9, -14.2, -10.2], "RPBE": [-19.5, -13.9, -9.9], "range": [2.8, 2.3, 2.0], "range_without_RPBE": [2.8, 2.3, 2.0]}}}, "in_rev-vdW-DF2": {"apart": {"TaNF3*": "Ta to 2 N and 4 Ta; F to 1 Ta (×2); N to 2 Ta", "TaF3*": "Ta to 2 N and 4 Ta; F to 1 Ta (×2)", "N*": "N to 3 Ta"}, "along_the_path": {"before": {"eV_against_the_top_on_the_structures_mesh": -3.97, "parting_Ta1–N5_Å": 1.91, "bonded": "Ta to 2 N and 4 Ta; F to 1 Ta (×2); N to 2 Ta"}, "top": {"eV_against_the_top_on_the_structures_mesh": 0.0, "parting_Ta1–N5_Å": 4.91, "bonded": "Ta to 2 N and 4 Ta; F to 1 Ta (×2); N to 1 N and 2 Ta"}, "after": {"eV_against_the_top_on_the_structures_mesh": -0.13, "parting_Ta1–N5_Å": 5.4, "bonded": "Ta to 2 N and 4 Ta; F to 1 Ta (×2); N to 1 N and 1 Ta"}}, "at_the_top": {"bonds_to_the_slab_Å": {"Ta1–N(s)": [2.0, 2.15], "Ta1–Ta(s)": [2.85, 3.08, 3.13, 3.36], "F2–Ta(s)": [2.2], "F4–Ta(s)": [2.05], "N5–N(s)": [1.71], "N5–Ta(s)": [1.96, 2.33]}, "own_bonds_Å": {"Ta1–F2": 2.09, "Ta1–F3": 1.89, "Ta1–F4": 2.14}, "bader_charge_e": -0.88, "bader_charges_e": {"Ta1": 2.08, "F2": -0.73, "F3": -0.66, "F4": -0.71, "N5": -0.87}, "work_function_eV": {"clean": 4.28, "with_it": 5.16}, "d_band_centre_of_the_bonded_atoms_when_clean_eV": 0.92, "largest_move_of_a_slab_atom_Å": 0.34, "wavenumbers_cm-1": "273i 65 108 114 148 159 174 224 296 349 355 408 442 620 633", "structure_Å": "Ta1 0.00 0.00 1.07; F2 0.23 2.06 1.32; F3 -0.37 -0.51 2.85; F4 2.07 0.35 1.49; N5 -4.70 1.35 0.61; Ta(s) -1.59 0.20 -1.29; Ta(s) 0.40 -2.44 -0.86; Ta(s) 0.23 2.81 -0.75; N(s) 0.49 0.76 -0.87; Ta(s) 2.68 0.16 -0.46; N(s) -1.11 -1.37 0.13; Ta(s) -4.93 0.11 -0.87; Ta(s) -3.06 2.65 -0.43; N(s) -6.32 1.37 0.06"}}, "run_times": ["a search for a fragment's poses with the learned potential PET-MAD (101 atoms): 866 s on 16 vCPUs (Intel Xeon).", "a search for a step's saddles with the learned potential PET-MAD (101 atoms): 481 s on 16 vCPUs (AMD EPYC).", "rev-vdW-DF2 search for a saddle and its ends in our DFT code, with the learned potential PET-MAD choosing the steps (101 atoms): 4,448 s on 16 vCPUs (AMD EPYC).", "rev-vdW-DF2 relaxation of a slab in our DFT code (96 atoms): 72 s on 16 vCPUs (AMD EPYC).", "rev-vdW-DF2 single point on a slab in our DFT code, with a search for lower electronic states, 3 runs (96 to 101 atoms): 51 to 1,028 s each on 16 vCPUs (AMD EPYC, Intel Xeon).", "r²SCAN+rVV10 single point on a slab in our DFT code, with a search for lower electronic states, 2 runs (96 to 101 atoms): 514 to 595 s each on 16 vCPUs (Intel Xeon).", "optB88-vdW single point on a slab in our DFT code, with a search for lower electronic states, 2 runs (96 to 101 atoms): 78 to 207 s each on 16 vCPUs (AMD EPYC, Intel Xeon).", "RPBE single point on a slab in our DFT code, with a search for lower electronic states, 2 runs (96 to 101 atoms): 134 to 153 s each on 16 vCPUs (Intel Xeon).", "searches for saddles and their ends with a learned potential, and not DFT (101 atoms): 21 s on one shared H100.", "rev-vdW-DF2 force constants of an adsorbate by finite differences in our DFT code (101 atoms): 765 s on 16 vCPUs (AMD EPYC)."]}